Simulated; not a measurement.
{"formula": "Ba3CuFe2O9", "space_group": "C2/m", "property": "plasma frequency and Fermi velocity", "method": {"name": "r²SCAN+U (U = 3 eV on Cu and 2.5 eV on Fe)", "program": "The DFT code and BoltzTraP2 26.3.1", "known_error": "In our tests on 28 metals, its plasma frequencies missed the measured ones by 13% in the median and were mostly too high, most of all in the magnets Fe and FeSn, at 1.7 and 2.6 times the measured."}, "notes": ["BoltzTraP2 interpolated the bands from 2333 irreducible k-points. The sums over the Fermi surface are at 300 K, without spin–orbit coupling. The plasma frequency is Drude's, unscreened. All electrons are taken to have one mean free path λ, which isn't calculated. Correlations that make electrons heavier are left out.", "These figures depend on the U, and this method can leave a real Mott insulator metallic.", "These are the figures of the magnetic order that is given, and can change much with that order.", "The remaining notes are on the crystal's structure and ground state.", "r²SCAN+U can choose the wrong magnetic order, or give one to a crystal that really has none.", "With a U, an order of the d orbitals can distort a crystal far more than it really does."], "caution": "The crystal's structure or ground state is in some doubt; see the notes after the results.", "values": {"plasma_frequency_eV": 2.49, "rms_fermi_velocity_1e5_m_per_s": 2.97, "resistivity_times_mean_free_path_1e-16_ohm_m2": 29.8, "lowest_plasma_frequency_eV": 1.09, "highest_plasma_frequency_eV": 3.02, "resistivity_times_mean_free_path_along_best_axis_1e-16_ohm_m2": 22.1, "resistivity_times_mean_free_path_along_worst_axis_1e-16_ohm_m2": 76.9, "spin_polarisation_of_current_percent": 53}, "structure": {"cell": {"a": 9.941, "b": 5.518, "c": 6.909, "beta": 93.38}, "sites": [["Ba", "2a", 0, 0, 0], ["Ba", "4i", 0.3315, 0, 0.6652], ["Cu", "2c", 0, 0, 0.5], ["Fe", "4i", 0.3373, 0, 0.167], ["O", "2b", 0, 0.5, 0], ["O", "4e", 0.25, 0.25, 0], ["O", "4i", 0.1929, 0, 0.3111], ["O", "8j", 0.0773, 0.2484, 0.6701]], "relaxed_in": "r²SCAN+U (U = 3 eV on Cu and 2.5 eV on Fe)", "starting_structure": "a calculated one from the Alexandria database"}, "ground_state": {"method": "r²SCAN+U", "program": "dft", "energy_above_hull_meV_per_atom": 99, "magnetic_order": "ferromagnetic"}, "notes_on_the_results": {"notes": ["The plasma frequency is 3.02 eV along b, 2.87 at 18° from [101] and 1.09 at 2° from [10−1], with a root mean square of 2.49.", "The resistivity times λ is 22.1 × 10⁻¹⁶ Ω m² along b, 23.6 at 17° from [101] and 76.9 at 3° from [10−1], with a harmonic mean of 29.8.", "The mean plasma frequency is 2.18 eV for the majority spin and 1.20 eV for the minority spin, which add in squares. In these sums the two spins have 0.11 and 0.23 states per eV and atom, with root-mean-square velocities of 4.61 and 1.74 × 10⁵ m/s. With one relaxation time, the current's spin polarisation is 53%, in favour of the majority spin.", "The remaining notes are on the crystal's structure and ground state.", "The crystal's relaxation began in space group P-3m1 with 15 atoms in the primitive cell, and didn't keep that symmetry.", "The crystal comes out as a metal with its U, which suits insulators: a U favours moments, and an order of charges or orbitals that would open a gap can be missed."]}, "run_times": {"this_property": ["r²SCAN+U single point with band energies, 12 runs (15 atoms, 480 k-points, spin-polarised): from 49 s (bands at 109 k-points) to 76 s (bands at 320 k-points) on 16 vCPUs (AMD EPYC), summing to 13 min.", "BoltzTraP2, band interpolation and Boltzmann transport, 4 runs (15 atoms): from 7 s (14 bands, 109 irreducible k-points) to 45 s (15 bands, 2,333 irreducible k-points) on 4 vCPUs (AMD EPYC), summing to 71 s.", "Together these used 3.4 vCPU-hours."]}}